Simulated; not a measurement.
{"formula": "MnNiRh14", "space_group": "P4/mmm", "property": "Bader charges", "method": {"name": "r²SCAN, with Bader's analysis of the density", "program": "our DFT code", "known_error": "In our tests on over 100 crystals, our DFT code's and VASP's mean charges of an element differed by 0.01 e in the median, and by about 0.3 e at most, in perchlorates, where our DFT code's match a calculation with all the electrons."}, "notes": ["Sites are numbered by element in the order of the structure's list, and are given only where an element's atoms differ by 0.05 e or more.", "A Bader charge is not an oxidation state: in a salt it's usually smaller, and in an alloy it also counts how the atoms share the space.", "Our own script averages the atoms' charges, and gives any maximum of the density on a bond between two like atoms of a non-metal or metalloid to those atoms.", "Electrons between the atoms, as in an electride, count as an atom's unless the density has a maximum there.", "The remaining notes are on the crystal's structure and ground state.", "r²SCAN can give a metal moments that are too large, or that the real one lacks, and can choose the wrong order."], "values": {"mean_charges_e": {"Mn": 0.9, "Ni": 0.27, "Rh": -0.08}, "charges_of_unlike_sites_e": {"Rh1": 0.02, "Rh2": 0.03, "Rh3": -0.02, "Rh4": -0.18, "Rh5": -0.1}, "mean_basin_volumes_Å3": {"Mn": 9.8, "Ni": 10.5, "Rh": 14.1}}, "structure": {"cell": {"a": 5.354, "c": 7.579}, "sites": [["Mn", "1a", 0, 0, 0], ["Ni", "1c", 0.5, 0.5, 0], ["Rh", "1b", 0, 0, 0.5], ["Rh", "1d", 0.5, 0.5, 0.5], ["Rh", "2e", 0, 0.5, 0.5], ["Rh", "2f", 0, 0.5, 0], ["Rh", "8r", 0.2511, 0.2511, 0.2483]], "relaxed_in": "r²SCAN", "starting_structure": "a calculated one from the Alexandria database"}, "ground_state": {"method": "r²SCAN", "program": "our DFT code", "energy_above_hull_meV_per_atom": 27, "magnetic_order": "ferrimagnetic"}, "run_times": {"this_property": ["Our DFT code, r²SCAN single point with Bader charges (16 atoms, 972 k-points, spin-polarised): 1.9 min on 16 vCPUs (Intel Xeon)."]}}